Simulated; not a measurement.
{"formula": "Zr2CuAs4", "space_group": "P-4m2", "property": "Bader charges", "method": {"name": "r²SCAN, with Bader's analysis of the density", "program": "our DFT code", "known_error": "In our tests on over 100 crystals, our DFT code's and VASP's mean charges of an element differed by 0.01 e in the median, and by about 0.3 e at most, in perchlorates, where our DFT code's match a calculation with all the electrons."}, "notes": ["Sites are numbered by element in the order of the structure's list, and are given only where an element's atoms differ by 0.05 e or more.", "A Bader charge is not an oxidation state: in a salt it's usually smaller, and in an alloy it also counts how the atoms share the space.", "Our own script averages the atoms' charges, and gives any maximum of the density on a bond between two like atoms of a non-metal or metalloid to those atoms.", "Electrons between the atoms, as in an electride, count as an atom's unless the density has a maximum there."], "structure": {"cell": {"a": 3.758, "c": 9.193}, "sites": [["Zr", "2g", 0, 0.5, 0.2673], ["Cu", "1a", 0, 0, 0], ["As", "1c", 0.5, 0.5, 0.5], ["As", "1d", 0, 0, 0.5], ["As", "2g", 0, 0.5, 0.8388]], "relaxed_in": "r²SCAN", "starting_structure": "a calculated one from the Alexandria database"}, "values": {"mean_charges_e": {"Zr": 1.72, "Cu": 0.05, "As": -0.87}, "charges_of_unlike_sites_e": {"As1": -0.61, "As2": -0.64, "As3": -1.12}, "mean_basin_volumes_Å3": {"Zr": 14.0, "Cu": 14.1, "As": 21.9}}, "ground_state": {"method": "r²SCAN", "program": "our DFT code", "energy_above_hull_meV_per_atom": 23, "magnetic_order": "none"}, "run_times": {"this_property": ["Our DFT code, r²SCAN single point with Bader charges (7 atoms, 726 k-points): 36 s on 4 vCPUs (AMD EPYC)."]}}